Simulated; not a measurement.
{"formula": "RbNa2ScCl6", "space_group": "C2", "property": "Bader charges", "method": {"name": "r²SCAN+rVV10, with Bader's analysis of the density", "program": "our DFT code", "known_error": "In our tests on over 100 crystals, our DFT code's and VASP's mean charges of an element differed by 0.01 e in the median, and by about 0.3 e at most, in perchlorates, where our DFT code's match a calculation with all the electrons."}, "notes": ["A Bader charge is not an oxidation state: in a salt it's usually smaller, and in an alloy it also counts how the atoms share the space.", "Our own script averages the atoms' charges, and gives any maximum of the density on a bond between two like atoms of a non-metal or metalloid to those atoms.", "The remaining notes are on the crystal's structure and ground state.", "The gap of a halide in r²SCAN+rVV10 is typically 25 to 35% too narrow, by our tests."], "values": {"mean_charges_e": {"Rb": 0.89, "Na": 0.88, "Sc": 2.03, "Cl": -0.78}, "mean_basin_volumes_Å3": {"Rb": 28.2, "Na": 8.9, "Sc": 9.6, "Cl": 33.8}}, "structure": {"cell": {"a": 6.759, "b": 11.642, "c": 8.008, "beta": 107.47}, "sites": [["Rb", "2a", 0, 0, 0], ["Na", "2b", 0, 0.1544, 0.5], ["Na", "2b", 0, 0.4858, 0.5], ["Sc", "2b", 0, 0.8192, 0.5], ["Cl", "4c", 0.2185, 0.9712, 0.6883], ["Cl", "4c", 0.2194, 0.6673, 0.6881], ["Cl", "4c", 0.2349, 0.8197, 0.311]], "relaxed_in": "r²SCAN+rVV10", "starting_structure": "a calculated one, made by putting other elements into a structure from the Materials Project or the Crystallography Open Database and relaxing it with the learned potential PET-OMat"}, "ground_state": {"method": "r²SCAN+rVV10", "program": "our DFT code", "energy_above_hull_meV_per_atom": 27, "magnetic_order": "none"}, "notes_on_the_results": {"notes": ["The basins leave out 14% of the cell, where the density is under 0.001 electrons per bohr³."]}, "run_times": {"this_property": ["Our DFT code, r²SCAN+rVV10 single point with Bader charges (10 atoms, 180 k-points): 19 s on 16 vCPUs (Intel Xeon)."]}}